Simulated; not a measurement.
{"material": "amorphous Co₇₂B₁₂P₁₁Cr₅", "nominal_atomic_percent": {"B": 12.0, "Co": 72.0, "Cr": 5.0, "P": 11.0}, "how_its_cells_were_made": "The learned potential PET-OMat-S 1.0 cooled 4 melts of about 100 atoms (starting temperature 2400 to 2600 K) at 66 to 71 K/ps, with its pressure corrected to DFT's, to 45% of their starting temperature, and then to 300 K in a few ps. VASP, in r²SCAN at one k-point, with collinear spin from a ferromagnetic start, then relaxed each glass's atoms and volume at 0 K. So fast a quench leaves more disorder than a real glass has, and the composition may really crystallise or unmix.", "cell": "Number 1 of 4. One cell's values scatter about the glass's.", "atoms_in_the_cell": {"B": 12, "Co": 71, "Cr": 5, "P": 11}, "structure": {"method": "A learned potential's quench, relaxed in r²SCAN by VASP.", "cubic_cell_side_angstrom": 10.07, "positions_angstrom": {"B": [[2.52, 9.82, 6.61], [8.01, 9.92, 0.2], [2.28, 3.76, 5.63], [2.49, 1.5, 3.07], [4.55, 8.31, 8.47], [0.5, 3.8, 2.27], [9.42, 0.79, 1.1], [1.14, 0.18, 0.42], [7.24, 1.43, 3.26], [6.17, 5.99, 5.7], [0.32, 9.09, 3.75], [3.19, 2.71, 0.3]], "Co": [[3.24, 8.14, 5.36], [4.45, 4.29, 6.16], [2.57, 3.41, 2.12], [0.48, 2.93, 8.56], [7.33, 0.45, 5.25], [3.58, 5.73, 1.96], [4.73, 1.38, 9.94], [4.01, 0.12, 7.87], [5.05, 7.82, 2.08], [8.35, 3.65, 8.34], [7.87, 6.27, 4.29], [4.63, 6.71, 6.85], [4.43, 0.2, 5.24], [7.09, 1.12, 8.64], [2.31, 1.51, 8.96], [2.14, 5.95, 6.08], [1.06, 7.16, 4.07], [1.1, 9.42, 8.56], [9.89, 4.57, 0.16], [6.43, 4.95, 7.48], [8.33, 6.0, 8.76], [6.29, 5.67, 2.57], [4.48, 5.06, 8.72], [8.55, 2.66, 0.39], [2.02, 0.51, 4.79], [0.89, 1.03, 6.95], [2.29, 4.59, 0.0], [6.85, 3.27, 2.42], [4.5, 6.04, 4.44], [3.08, 1.89, 6.55], [5.8, 2.12, 4.6], [8.81, 9.68, 6.98], [6.51, 4.37, 4.65], [3.08, 9.26, 9.87], [9.15, 2.19, 2.58], [6.97, 2.84, 6.59], [1.33, 7.03, 9.71], [9.95, 7.57, 7.93], [9.99, 4.93, 4.18], [5.91, 9.19, 9.76], [4.78, 2.83, 8.13], [8.69, 8.49, 4.76], [4.74, 3.89, 0.85], [7.39, 7.32, 0.82], [8.4, 2.9, 4.62], [0.36, 3.37, 6.18], [2.74, 8.04, 7.69], [1.0, 2.7, 3.97], [3.69, 7.09, 9.89], [2.3, 4.9, 3.95], [8.45, 4.82, 6.18], [3.44, 2.68, 4.38], [3.43, 9.61, 3.13], [8.68, 4.79, 2.27], [1.74, 8.22, 1.74], [5.98, 9.91, 3.31], [7.13, 4.78, 0.26], [9.53, 0.86, 9.11], [8.03, 8.58, 8.81], [6.85, 1.0, 1.23], [6.11, 6.98, 8.78], [8.49, 9.85, 2.7], [9.32, 7.4, 2.6], [2.78, 0.98, 1.23], [9.67, 0.77, 4.75], [0.86, 2.35, 0.77], [1.09, 5.74, 1.96], [0.34, 5.19, 7.82], [0.84, 0.42, 2.52], [2.48, 3.82, 7.64], [9.71, 8.88, 0.58]], "Cr": [[7.71, 7.19, 6.67], [0.8, 8.71, 5.98], [4.72, 1.88, 2.44], [5.92, 8.09, 4.99], [6.11, 9.07, 7.19]], "P": [[9.47, 6.66, 0.56], [4.8, 9.88, 1.41], [5.57, 1.22, 6.83], [5.38, 6.09, 0.61], [7.16, 8.0, 2.94], [8.88, 1.81, 6.89], [2.55, 5.93, 8.23], [4.69, 4.12, 3.21], [9.9, 6.52, 5.85], [3.13, 7.38, 3.3], [6.39, 2.76, 10.06]]}}, "density": {"method": "The volume that VASP's r²SCAN gave after the learned potential's quench.", "known_error": "Against 31 measured amorphous metals it was 3% high on average, and its root-mean-square error in a change was 9%.", "g_per_cm3": 7.99}}